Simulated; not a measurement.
{"subject": "Segregation of F as an interstitial to the coincidence interface of B20 CoSi(001) with Ta-terminated WC-type TaN(0001)", "series": ["Guests as interstitials at the coincidence interface of B20 CoSi(001) with Ta-terminated WC-type TaN(0001), in which the guest changes", "F as an interstitial at the interfaces of CoSi (B20), in which the other material or the faces that meet changes"], "method": "Plane-wave PAW r²SCAN, at a cutoff of 570 eV, with no spin–orbit coupling, zero-point energy or entropy. The periodic cell has 307 sites and one guest for every 1.54 nm² of the interface, 8.8 Å from its images. Its size is fixed, and its second interface, whose atoms are held, is 11.5 Å away across the CoSi. The learned potential PET-MAD proposed forms at the interface from 66 starts. r²SCAN relaxed 6 of those forms, mostly the likeliest to be lowest. The perfect crystal, in a cell of 128 sites, was searched likewise. The potential also started the guest on the host's sites, with that atom pushed into a hole or onto the face, and in further holes. Forms that DFT found lower from those are included. Throughout, the perfect crystal included, the guest is an added atom. It may prefer another sort of site, which isn't compared here. A guest beside a vacancy wasn't tried, and a large one may lie lower there. Nor was it tried on the sites of the TaN or inside that, where it may lie lower. Relaxations ran to 0.015 eV/Å, looser than the program's default, on 3 k-points with a Gaussian smearing of 0.25 eV. Each energy is a single point on 18 k-points, at a smearing of 0.15 eV, with a search for lower electronic states, extrapolated to no smearing. In those the program solves a few k-points and interpolates to the rest, which isn't its default, and the search's trials take a coarser mesh. The other cells' meshes are about as dense. The other methods are such single points on r²SCAN's lowest structures, scaled to their own volume of CoSi: PBEsol (510 eV, lengths × 1.0007) and RPBE (510 eV, lengths × 1.0174). Neighbours are an element's atoms up to 1.25 times as far as its nearest. A segregation energy is a form's energy less that of the guest's lowest form in the perfect crystal, so a negative one means that the interface binds it. Whether the guest would dissolve or precipitate isn't tested.", "known_errors": "In our tests on 6 cases at interfaces, twice the area moved the lowest segregation energy by 0.04 eV on average (8% of the mean size, and at most 0.11 eV), and the change in the work of separation by 0.07 eV on average (8% of the mean size, and at most 0.18 eV). Harder searches on other potentials found a form over 0.05 eV lower, in the bulk or at the interface, in none of 20 random cases, and on the faces in 4 of 20. None of those tests had a compound wire or SiO2. An added guest in a conducting compound has many forms. ", "lab_check": "Too few measurements could be compared to pass or fail our segregation energies at interfaces. Against the only one, a loosely measured enthalpy at Al's interface with Al₂O₃, r²SCAN bound the guest too weakly, by 57% of the measured size.", "clean_interface": {"method": "r²SCAN", "surface_cells_of_wire_and_partner": [8, 21], "angle_between_their_shortest_lattice_vectors_deg": 0.0, "wire_strain_percent": 0, "partner_principal_strains_percent": [-0.5, -1.5], "wire_thickness_A": 11.5, "partner_thickness_A": 10.9, "wire_atoms_in_a_full_layer": 32, "wire_atoms_added_at_the_interface": 0, "wires_outer_layers": [{"atoms": 32, "spacing_from_the_partners_first_layer_A": 2.45}], "pairs_across_the_interface": {"Co-N": {"shortest_A": 3.55}, "Co-Ta": {"shortest_A": 2.39, "within_3.55_A": {"pairs_per_nm2": 27.3, "mean_A": 2.94}}, "Si-N": {"shortest_A": 3.57}, "Si-Ta": {"shortest_A": 2.43, "within_3.37_A": {"pairs_per_nm2": 27.3, "mean_A": 2.88}}}, "work_of_separation_J_m2": 4.14, "work_of_parting_one_layer_within_the_wire_J_m2": 3.03, "doubts": ["Some of these results are doubtful; see the notes after them."], "found_by": "learned potentials' searches over translations and the number of the wire's formula units, with the lowest forms relaxed in r²SCAN. The orientation and termination were chosen, and the interface was kept sharp.", "notes_on_the_results": {"doubts": ["It has an electronic state 0.25 eV a cell below the one in which it was relaxed."]}}, "doubts": ["Some of these results are doubtful; see the notes after them."], "in_the_perfect_crystal": [{"form": "interstitial", "r²SCAN": {"nearest_site_of_the_clean_cell_A": 1.19, "guest_to_neighbours_A": {"Si": [1.71, 2.02], "Co": [1.89, 1.96]}, "guest_Voronoi_volume_A3": 8.9, "largest_move_of_the_host_A": 0.53, "guest_Bader_charge_e": -0.97, "guest_Hirshfeld_moment_muB": 0.06}, "PBEsol": {"guest_Hirshfeld_moment_muB": 0.03}, "RPBE": {"guest_Hirshfeld_moment_muB": 0.04}}], "at_the_interface": [{"form": "interstitial, 0.5 Å from the plane, towards the TaN", "such_places_per_nm2": 0.65, "r²SCAN": {"nearest_site_of_the_clean_cell_A": 1.72, "guest_to_neighbours_A": {"Ta": [2.0, 2.02, 2.04], "Si": [2.52, 2.7], "N": [2.58, 2.61, 2.65]}, "guest_Voronoi_volume_A3": 11.4, "largest_move_of_the_host_A": 0.64, "guest_Bader_charge_e": -0.82, "guest_Hirshfeld_moment_muB": 0.0, "segregation_energy_eV": -4.18}, "PBEsol": {"guest_Hirshfeld_moment_muB": 0.0}, "RPBE": {"guest_Hirshfeld_moment_muB": 0.0}}, {"form": "interstitial, 0.5 Å from the plane, towards the TaN", "such_places_per_nm2": 0.65, "r²SCAN": {"nearest_site_of_the_clean_cell_A": 1.72, "guest_to_neighbours_A": {"Ta": [1.99, 2.01, 2.03], "Co": [2.58, 2.82, 2.93], "N": [2.59, 2.62, 2.64], "Si": [2.62, 3.03, 3.12]}, "guest_Voronoi_volume_A3": 11.1, "largest_move_of_the_host_A": 0.29, "guest_Bader_charge_e": -0.82, "guest_Hirshfeld_moment_muB": 0.0, "segregation_energy_eV": -3.83}}, {"form": "interstitial, 0.5 Å from the plane, towards the TaN", "such_places_per_nm2": 0.65, "r²SCAN": {"nearest_site_of_the_clean_cell_A": 1.66, "guest_to_neighbours_A": {"Ta": [1.97, 2.0, 2.01], "Si": [2.53, 2.79], "N": [2.58, 2.6, 2.63]}, "guest_Voronoi_volume_A3": 11.0, "largest_move_of_the_host_A": 0.32, "guest_Bader_charge_e": -0.82, "guest_Hirshfeld_moment_muB": 0.0, "segregation_energy_eV": -3.55}}, {"form": "interstitial, 0.4 Å from the plane, towards the TaN", "such_places_per_nm2": 0.65, "r²SCAN": {"nearest_site_of_the_clean_cell_A": 1.73, "guest_to_neighbours_A": {"Ta": [2.0, 2.04, 2.05], "Si": [2.29], "N": [2.66, 2.7, 2.73], "Co": [2.71, 3.17, 3.2]}, "guest_Voronoi_volume_A3": 11.5, "largest_move_of_the_host_A": 0.38, "guest_Bader_charge_e": -0.84, "guest_Hirshfeld_moment_muB": 0.01, "segregation_energy_eV": -3.48}}, {"form": "interstitial, on the plane", "such_places_per_nm2": 0.65, "r²SCAN": {"nearest_site_of_the_clean_cell_A": 1.79, "guest_to_neighbours_A": {"Ta": [2.0, 2.07, 2.09], "Co": [2.3, 2.39], "N": [2.48], "Si": [2.58, 2.72, 2.89]}, "guest_Voronoi_volume_A3": 10.6, "largest_move_of_the_host_A": 0.5, "guest_Bader_charge_e": -0.81, "guest_Hirshfeld_moment_muB": 0.0, "segregation_energy_eV": -3.44}}], "lowest_form": {"segregation_energy_eV": {"r²SCAN": -4.18, "PBEsol": -4.29, "RPBE": -4.02}, "agreement": "The methods agree on the sign. In r²SCAN, PBEsol and RPBE the interface binds the guest. They span 0.27 eV, or 6% of the largest."}, "cohesion": {"method": "The cell is parted between its two materials by 13 Å of vacuum, with a dipole correction, and relaxed. The change in the work of separation is the guest's energy on the faces less that in its lowest form at the interface (Rice and Wang's measure), so a positive one strengthens it and a negative one embrittles it. This is ideal brittle parting, with no plasticity, and it matters only as far as the guest gathers there. r²SCAN relaxed 10 of the potential's forms on the faces. The two materials stay joined at the cell's second interface.", "lab_check": "This sort missed its lab check, of the sign of a guest's effect on adhesion. With the guest in the lowest form that counted on either face, r²SCAN (in some cases r²SCAN+rVV10) had the right sign in 12 of 13 cases where it lowers a measured adhesion, and in 6 of 11 where it raises one (3 of 11 before we found values on oxides' faces unsound, and stopped counting them). With the guest kept on the wire's face those were 9 of 13 and 9 of 11. Most of the measurements are loose, and a bare face can be far more reactive than a real one.", "doubts": ["Some of these results are doubtful; see the notes after them."], "with_the_guest_on_the_face_of_the_wire": {"form": "added, 1.5 Å beyond the outermost plane of the face of CoSi", "r²SCAN": {"guest_to_neighbours_A": {"Si": [1.65]}, "largest_move_of_the_host_A": 0.16, "guest_Bader_charge_e": -0.88, "guest_Hirshfeld_moment_muB": 0.02, "change_in_work_function_eV": 0.07, "segregation_energy_eV": -6.61}, "PBEsol": {"guest_Hirshfeld_moment_muB": 0.01}, "RPBE": {"guest_Hirshfeld_moment_muB": 0.02}, "change_in_work_of_separation_eV_per_guest": {"r²SCAN": -2.44, "PBEsol": -2.25, "RPBE": -2.39}, "at_this_coverage": {"r²SCAN": {"J_m2": -0.25, "percent_of_the_clean_work": -6.1}}, "agreement": "The methods agree on the sign. In r²SCAN, PBEsol and RPBE it lowers the work of this parting, which isn't the easiest. They span 0.19 eV, or 8% of the largest."}, "with_the_guest_on_the_face_of_the_other_material": {"form": "added, 1.3 Å beyond the outermost plane of the face of TaN", "r²SCAN": {"guest_to_neighbours_A": {"Ta": [2.19, 2.2, 2.2], "N": [2.81]}, "largest_move_of_the_host_A": 0.04, "guest_Bader_charge_e": -0.77, "guest_Hirshfeld_moment_muB": 0.01, "change_in_work_function_eV": -0.07, "segregation_energy_eV": -7.69}, "PBEsol": {"guest_Hirshfeld_moment_muB": 0.0}, "RPBE": {"guest_Hirshfeld_moment_muB": 0.0}, "change_in_work_of_separation_eV_per_guest": {"r²SCAN": -3.51, "PBEsol": -3.38, "RPBE": -3.34}, "at_this_coverage": {"r²SCAN": {"J_m2": -0.37, "percent_of_the_clean_work": -8.8}}, "agreement": "The methods agree on the sign. In r²SCAN, PBEsol and RPBE it lowers the work of separation of the interface. They span 0.17 eV, or 5% of the largest."}, "notes_on_the_results": {"doubts": ["In r²SCAN and RPBE, on the faces, the cell without the guest is magnetic, which may be an artefact.", "The clean CoSi parts more easily within itself, so this isn't where the joint would break, and its own atoms may also gain by staying on the other face."]}}, "structure": {"about": "The lowest form at the interface, relaxed in r²SCAN, in Å, from the guest outwards. The interface is normal to z.", "cell": [[8.764, 0.0, 0.0], [-4.382, 17.529, 0.0], [-0.312, -1.051, 22.454]], "atoms": "F 0.00 0.00 0.00; Ta 1.61 1.04 0.55; Ta -1.65 0.97 0.64; Ta -0.01 -1.98 0.50; Si 0.09 0.43 -2.48; N 1.42 -0.83 1.99; N -1.53 -0.86 1.94; N -0.04 1.73 2.01; Si -1.32 -1.59 -1.74; Co -2.27 0.46 -1.68; Co 2.31 0.34 -1.70; Co 0.91 -1.69 -2.46; Si -1.32 2.51 -1.55; Ta 2.85 -1.69 0.58; Ta -2.98 -1.66 0.37; Ta -0.02 3.45 0.51; Co 0.92 2.62 -2.33; Ta 1.42 0.83 3.43; Ta -0.04 -1.69 3.41; Ta -1.50 0.82 3.45; N 2.90 1.70 2.05; N -0.03 -3.41 2.05; N -2.98 1.69 2.06; Si 3.35 -1.62 -1.81; Si 0.04 -3.76 -1.85; Si 3.13 2.45 -1.58; Co -1.26 1.77 -3.75; Si -2.10 -0.35 -3.92; Si 2.25 -0.40 -3.89; Ta -4.41 0.90 0.42; Ta -3.00 3.39 0.56; Co 2.34 -3.61 -1.57; Ta -1.50 -4.28 0.62; Ta 1.43 -4.35 0.56; Co -3.38 -1.64 -2.67; Ta 2.92 3.50 0.70; Co -2.29 -3.68 -1.58; Co 0.04 -0.40 -4.73; Co -1.21 -2.63 -3.77; Ta 2.88 -1.69 3.42; Ta -2.97 -1.69 3.38; Ta -0.04 3.33 3.47; N 4.34 -0.83 1.94; N 2.88 -3.40 1.98; N -1.50 4.17 2.07; N -2.97 -3.37 1.96; N 1.42 4.22 2.07; Si -4.32 0.45 -2.45; Co -3.44 2.66 -2.43; Si 0.90 1.84 -4.59; N 1.42 -0.86 4.86; N -1.51 -0.86 4.86; N -0.04 1.64 4.89; Co 3.11 1.76 -3.77; Si 0.07 4.84 -2.00; Si 0.88 -2.56 -4.60; Co 2.23 4.69 -1.41; Co -2.13 4.80 -1.40; Co 3.13 -2.58 -3.85; Ta 2.89 3.34 3.51; Ta 1.42 -4.21 3.48; Ta -4.42 0.82 3.43; Ta -1.51 -4.21 3.47; Ta -2.96 3.33 3.50; Si -2.11 4.00 -3.67; Si 2.24 3.97 -3.67; N 2.88 1.65 4.90; N -0.04 -3.37 4.90; N -2.96 1.65 4.91; Co 0.01 3.95 -4.54; Si -3.49 1.83 -4.61; Ta 4.33 -4.23 0.44; Ta -1.50 5.87 0.74; Ta 1.43 5.95 0.61; Si -1.35 -5.91 -1.51; Si 4.45 -3.81 -2.41; Si 2.21 -4.69 -3.69; Si -2.10 -4.71 -3.73; Co 0.91 -5.91 -2.17; Si -3.48 -2.55 -4.69; Si -1.28 -1.73 -6.03; Co -2.16 0.53 -6.00; Co 2.20 0.53 -5.99; N -4.39 4.20 2.12; N -1.51 -5.92 2.07; N 1.42 -5.92 2.13; Co 4.40 -0.40 -4.76; Ta -0.05 -1.70 6.30; Ta 1.42 0.80 6.33; N 4.34 -0.86 4.86; Ta -1.51 0.81 6.35; N 2.88 -3.36 4.89; N 1.42 4.16 4.94; N -2.97 -3.36 4.88; Co 0.02 -4.78 -4.59; N -1.50 4.15 4.96; Si -1.29 2.68 -5.96; Si -4.33 4.74 -2.01; Si 3.17 -5.79 -1.54; Ta -0.02 -6.80 0.57; Si 0.08 0.48 -6.85; Ta 4.34 -4.20 3.43; Ta 1.42 5.84 3.53; Ta -1.49 5.83 3.56; Si 3.08 -1.72 -6.05; N -0.03 6.69 2.12; Co 0.94 -1.66 -6.89; Ta 2.88 -1.69 6.33; Ta -0.04 3.30 6.36; Co -1.24 6.13 -3.51; Ta -2.96 -1.69 6.32; Si 3.08 2.67 -5.98; Ta -4.40 5.86 0.56; Ta 2.85 -6.76 0.74; Co -2.14 -3.89 -5.90; Co 2.20 -3.88 -5.90; Si -1.30 7.15 -1.46; Co 0.94 2.74 -6.84; Co -4.38 3.94 -4.55; Co 0.93 7.12 -2.23; Ta -0.04 -6.71 3.52; N 4.34 -5.88 2.06; N -2.95 6.66 2.16; Si 0.89 6.19 -4.38; Ta 2.89 3.31 6.38; Ta 1.41 -4.20 6.36; Ta -4.42 0.80 6.32; Ta -1.51 -4.19 6.37; Ta -2.96 3.31 6.40; Si 0.06 -3.93 -6.76; N 1.42 -5.87 4.96; N -1.50 -5.87 4.95; N -4.41 4.16 4.96; Co -3.41 -1.68 -6.89; Co -2.18 4.90 -5.79; Co 2.20 4.89 -5.79; N 1.41 -0.88 7.73; Co -1.22 -6.97 -3.53; N -1.51 -0.84 7.75; N -0.04 1.59 7.78; Co 4.39 -4.78 -4.59; Si -4.31 0.48 -6.86; Co -3.44 2.72 -6.83; Ta 2.89 -6.71 3.54; Ta -4.42 5.84 3.54; Co -3.48 7.11 -2.18; Si 0.89 -6.91 -4.35; Si 0.09 4.86 -6.66; N -0.04 6.66 4.99; Co 5.33 -5.95 -2.37; Si -3.50 6.18 -4.36; Ta -0.03 8.35 0.54; Co 3.12 -6.92 -3.56; N 2.87 1.62 7.75; Co -1.22 1.82 -8.14; Si 0.04 -8.25 -1.87; N -0.04 -3.38 7.79; N -2.95 1.65 7.81; Co 2.28 -8.08 -1.38; Si -2.10 -0.35 -8.25; Si -1.30 -6.13 -5.82; Si 2.27 -0.35 -8.26; Co -2.21 -8.17 -1.40; Co -1.23 -2.62 -8.15; N -0.02 -8.39 2.14; Ta 4.34 -4.19 6.33; Ta 1.42 5.81 6.41; Ta -2.97 8.27 0.63; N 4.34 -5.86 4.94; Ta -1.50 5.82 6.46; N -2.96 6.66 5.01; Ta 5.79 -6.68 0.57; N 1.43 4.10 7.77; Co 3.15 1.82 -8.14; N 2.86 -3.35 7.76; N 4.34 -0.87 7.75; N -2.96 -3.32 7.78; Si 3.06 -6.11 -5.81; N -1.49 4.13 7.83; Si 4.46 -3.93 -6.75; Co -5.63 6.10 -3.53; Ta -0.03 8.33 3.53; Co 0.94 -6.06 -6.67; Co 3.16 -2.62 -8.12; Co 0.02 -0.39 -9.10; N -5.88 6.67 2.11; Si -5.72 6.98 -1.45; N 2.89 -8.42 2.11; Si -1.30 7.02 -5.76; Si 0.93 1.90 -9.01; Ta -0.04 -6.70 6.41; Ta -0.04 -1.69 9.12; Si -2.12 4.05 -8.09; Si -4.32 4.84 -6.67; Si 0.89 -2.55 -8.98; Si -2.15 8.43 -3.55; Ta 1.44 0.73 9.26; Si 2.26 8.40 -3.57; Si 2.26 4.07 -8.18; Co 0.00 8.35 -4.41; Ta -1.51 0.82 9.34; Ta -2.95 8.32 3.56; Ta 5.80 -6.70 3.50; Si 4.44 -8.18 -2.10; Si 2.25 -4.76 -8.08; Si -2.10 -4.78 -8.14; Ta 0.01 3.25 9.16; Ta 2.88 -6.70 6.44; Ta -4.42 5.82 6.43; Co 0.95 7.08 -6.62; N -0.03 -8.37 5.00; Si 5.28 -6.93 -4.42; Si -3.48 1.88 -9.00; Ta -2.97 -1.60 9.25; Co 0.04 4.07 -8.97; N -1.51 -5.82 7.82; N -4.41 4.11 7.83; N 1.41 -5.86 7.83; Ta 2.87 -1.71 9.31; Si -3.46 -2.59 -8.99; Co 4.42 -0.43 -9.07; Co -1.23 6.18 -7.92; N 2.88 -8.38 5.01; N -5.88 6.66 4.99; Co 0.00 -4.84 -8.98; Ta -4.45 0.82 9.16; Ta -5.85 8.36 0.72; Co 2.20 -8.25 -5.69; Ta 2.87 3.22 9.31; Co -2.17 -8.27 -5.71; Co -3.45 7.07 -6.63; N -0.03 6.61 7.89; Ta 1.45 -4.20 9.29; Ta -1.53 -4.10 9.33; Ta -2.95 3.33 9.32; N 5.80 -8.36 2.08; Co -4.37 8.34 -4.42; Co 5.35 -6.06 -6.67; Ta -0.04 8.32 6.44; Si 0.06 -8.31 -6.56; Co -2.14 0.61 -10.36; Co -1.25 -7.01 -7.91; Co 2.26 0.61 -10.40; N 4.34 -5.85 7.82; Si -5.68 7.02 -5.76; N -2.95 6.64 7.92; Ta -5.88 8.33 3.56; Co -4.39 4.02 -9.01; Si -1.28 -1.67 -10.63; Si 0.96 6.27 -8.84; Si -1.28 2.82 -10.44; Ta 4.32 -4.10 9.15; Ta 5.80 -6.69 6.40; Ta -2.96 8.32 6.48; Co 3.15 -7.00 -7.89; Ta 1.44 5.72 9.31; Co 4.45 -4.82 -8.90; Si 0.09 0.65 -11.13; Co 2.23 -3.88 -10.22; Ta -1.48 5.77 9.44; Si 3.12 -1.78 -10.58; Si 0.84 -6.92 -8.75; Co -2.13 -3.91 -10.34; N 5.80 -8.37 4.98; Si -3.52 6.25 -8.80; Co 0.93 -1.70 -11.20; Ta -0.07 -6.67 9.25; Si 4.46 -8.30 -6.55; Si 3.12 2.78 -10.71; Co -2.16 5.02 -10.13; Co -5.63 6.17 -7.93; N -0.04 -8.39 7.91; Co 0.87 2.93 -11.18; Si -2.13 8.40 -7.89; Si 0.13 -3.96 -11.08; Co 2.25 5.07 -10.40; Ta -4.44 5.78 9.28; Si 2.27 8.39 -8.00; N -5.89 6.65 7.84; N 2.88 -8.36 7.91; Co -3.45 -1.83 -11.21; Ta 2.89 -6.68 9.42; Co -3.39 2.86 -11.17; Si 4.50 0.47 -11.13; Ta -5.88 8.33 6.44; Co 0.04 8.38 -8.73; Si -0.04 5.19 -11.00; Si 3.10 -6.12 -10.19; Si 5.32 -6.97 -8.77; Si -1.28 7.14 -10.12; Si -1.27 -6.11 -10.80; Si 4.41 -4.11 -11.05; Co 1.06 -6.09 -10.99; Ta 5.80 -6.63 9.29; N 5.82 -8.33 7.85; Si -4.25 5.11 -11.04; Co -4.40 8.33 -8.83; Ta -2.92 8.32 9.47; Co 2.15 -8.21 -9.93; Co 0.82 7.35 -10.98; Co -3.28 7.26 -10.95; Si 0.13 -8.19 -10.89; Co 5.22 -6.25 -10.97; Ta 4.37 -9.19 9.28; Ta -5.92 8.27 9.35; Si -5.64 7.24 -10.80; Si 4.17 -8.22 -10.79; Co 6.66 -8.20 -10.19"}, "notes_on_the_results": {"doubts": ["r²SCAN gives CoSi moments here that are probably that functional's error, and which have moved its values at such interfaces by up to about 30%. So the other methods are the better guide.", "In r²SCAN, in the perfect crystal, the final single point has forces of up to 0.46 eV/Å, so the form may lie somewhat lower.", "In r²SCAN, at the interface, the cell without the guest is magnetic, which may be an artefact."]}, "run_times": ["relaxations with the learned potential PET-MAD, which propose the guest's sites, 4 runs (128 to 307 atoms): 367 to 928 s each on 16 vCPUs (AMD EPYC, Intel Xeon).", "r²SCAN relaxation, 5 runs (128 to 129 atoms): 208 to 440 s each on 8 vCPUs (AMD EPYC, Intel Xeon).", "r²SCAN single point, with a search for lower electronic states, in the DFT code (128 atoms): 631 s on 16 vCPUs (Intel Xeon).", "r²SCAN single point, with a search for lower electronic states, in the DFT code, 10 runs (129 to 308 atoms): 66 to 662 s each on one H100.", "PBEsol stresses of the perfect crystal, for its lattice, in the DFT code (8 atoms): 11 s on 16 vCPUs (AMD EPYC).", "PBEsol single point, with a search for lower electronic states, in the DFT code, 7 runs (129 to 308 atoms): 30 to 114 s each on one H100.", "PBEsol single point, with a search for lower electronic states, in the DFT code (128 atoms): 33 s on one H200.", "RPBE stresses of the perfect crystal, for its lattice, in the DFT code (8 atoms): 11 s on 16 vCPUs (AMD EPYC).", "RPBE single point, with a search for lower electronic states, in the DFT code, 7 runs (129 to 308 atoms): 34 to 157 s each on one H100.", "RPBE single point, with a search for lower electronic states, in the DFT code (128 atoms): 27 s on one H200.", "r²SCAN relaxation, in which at least one calculation stopped for want of memory, 8 runs: 732 to 6,649 s each on 16 vCPUs (AMD EPYC, Intel Xeon).", "r²SCAN relaxation, 3 runs (307 atoms): 489 to 1,960 s each on 32 vCPUs (AMD EPYC 9755, Intel Xeon).", "r²SCAN relaxation, 6 runs (307 to 308 atoms): 26 to 36 s each on one H200.", "r²SCAN single point, with a search for lower electronic states, in the DFT code (307 atoms): 1,067 s on one H200.", "r²SCAN relaxation (308 atoms): 904 s on 16 vCPUs (Intel Xeon).", "r²SCAN relaxation, 13 runs (307 to 308 atoms): 230 to 522 s each on one H100.", "r²SCAN relaxation, in which at least one calculation stopped for want of memory: 2,002 s on 32 vCPUs (Intel Xeon).", "r²SCAN relaxation, in which at least one calculation stopped for want of memory: 4,479 s on 60 vCPUs (Intel Xeon)."]}